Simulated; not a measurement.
{"property": "capture of carriers at a defect's level", "host": "β-Si₃N₄", "formula": "Si3N4", "space_group": "P6_3/m", "defect": "O on a site of N next to Si on a site of N", "symbol": "O_N–Si_N", "level": "(+1/0)", "lies_on": "site 2 of N's 2 kinds (3 Si at a mean 1.74 Å in the crystal) and site 2 of N's 2 kinds (3 Si at a mean 1.74 Å in the crystal)", "method": "Every value is calculated by DFT, and not measured, in our plane-wave PAW DFT code. Each is under its method's name: the screened hybrid HSE06; DD-r²SCAN, which is r²SCAN with a share of 1/ε∞ = 0.248 of unscreened exact exchange; the middle-range hybrid HISS; or plain r²SCAN, whose gap is too narrow. The cell has 168 sites, on r²SCAN's lattice, with one mean-value k-point and smooth cutoffs centred on 510 eV (HSE06 and HISS) and 540 eV (DD-r²SCAN and r²SCAN). Each charge's start came from a search of many sites, shapes and spins in r²SCAN and HSE06, on an earlier build. HSE06 relaxed those starts. To find two states that a downhill path joins, one charge's structure is then given the other charge and relaxed. Each method relaxed both states at those spins, and followed each along the line through the minima, with closed shells kept unpolarised. Lower electronic states were searched for at both minima's structures, and not at the other points. The points take a looser SCF tolerance than the default, which moved a test's energy by under 0.2 meV. Where the carrier leaves its orbital on the defect, the difference of the two curves is extended as a straight line. Levels have Kumagai and Oba's correction (Phys. Rev. B 89, 195205), and count from that method's own band edges. The ions beyond the cell are added, as a second vibration that a point charge displaces, to the relaxation energies, Huang–Rhys factors, light, barriers and cross-sections. Cross-sections follow Alkauskas, Yan and Van de Walle (Phys. Rev. B 90, 075202), on each method's anharmonic curves. All take HSE06's electron–phonon coupling with the bands within 26 meV of the edge, uncorrected for the cell's charge, and a point charge's Sommerfeld factor at HSE06's harmonic mean mass. That analysis is by our own code. There is no spin–orbit coupling, dispersion term, vibrational entropy or narrowing of the gap by vibrations.", "lab_check": {"result": "This kind missed most of the marks that were set before it was compared with measurements. Only its levels passed. The figures are HSE06's, mostly for Si, Ge and GaN, and no gate oxide or silicon nitride was checked.", "levels": "Passed in HSE06 and DD-r²SCAN, and missed in the other two. 55 of 57 were found, and missed by 0.13 eV on average (10% of the gap), and by up to 0.67. DD-r²SCAN's missed by 0.13, HISS's by 0.18 and r²SCAN's by 0.28. Differences within a host missed by 0.14 eV, which is 90% of their mean size, though those over 0.2 eV had the right sign in 93% of pairs. The only three in oxides (Ga₂O₃ and ZnO) were all about 0.4 eV too shallow (34 to 71% of their depth). HSE06's gaps of GaN and AlN are 8% too narrow, and the other hybrids' 5 to 16% too wide. Oxides' gaps may be further off.", "relaxation_energies": "Missed. 20 were too large by 0.17 eV on average (53% of the measured mean), as an offset and not a factor, and the other hybrids' were larger still. In GaN about 0.07 eV of that comes from how the measured ones are defined. Changes within a host were good to 28%, and those over 0.1 eV had the right sign in 96% of pairs. Ten phonon energies were 37% too low, largely as they leave out the ions beyond the cell.", "light": "Missed. All 16 energies were too low, by 0.45 eV on average (17%; DD-r²SCAN's missed by 12% and HISS's by 11%) and by up to 1.3 in ZnO, though changes over 0.2 eV within a host all had the right sign. Ten widths in GaN were within 11% on average, but their order was unreliable.", "cross_sections": "Missed badly. 30 of 44 got a value. The 16 that release under three times their relaxation energy were off by a median factor of 10, and by up to 10⁵. The other 14 were off by a median factor of about 6,000, and by up to 10¹⁰ or more, nearly all too low, as were all 7 at attractive centres.", "barriers": "Missed. The cross-sections' own had a value for only 11, which missed by 0.02 eV on average, or as much as their size. Of the 16 classical barriers on the curves, 8 were under 0.1 eV, and the rest were 0.12 to 2.3 eV. So a high barrier or a small cross-section here doesn't show that the real capture is slow."}, "known_error": "A random sample, of 69 levels of 25 defects, was repeated in HSE06 in a cell about twice as large, at one k-point. In gaps over 2 eV the levels moved by 0.3% of the gap on average, the relaxation energies by 1.5% of their mean and the barriers by 5% of theirs. In narrower gaps those were 1.3%, 7% and 27%, the last mostly in a few cases. Cross-sections typically moved under twofold, but at worst by over 10⁵ (in Ge). By the later, fuller set of those repeats, about one in nine distances between the minima, and one in seven Huang–Rhys factors, moved by 10% or more. Searching 26 crossings in all coordinates changed their barriers by about 20% of their mean, and lowered 5 by over 0.1 eV. In a small cell, VASP's HSE06 repeated 172 sums of the two relaxation energies to 0.3% of their mean in the wider gaps, and to 0.5% in the narrower. In one more it ended in another electronic state, and was 55% higher. A barrier that rests on an extended curve is rough. Searching 61 defects again, with three times the random moves, found a lower state at 7 of their 183 stable charges (4%).", "definitions": "Q is the mass-weighted distance along the straight line from the higher charge's minimum (x = 0) to the lower's (x = 1). A charge's relaxation energy is its energy at the other's structure above its own minimum. Its phonon energy is from the cell's curvature along Q about that minimum, and its Huang–Rhys factor counts the phonons in its relaxation. A barrier on the curves is the least classical energy at which the two states meet, with the carrier at its band's edge. Tunnelling or a crossing off the line can make a real activation energy far lower, and a repulsive centre's field adds to it. Marcus's is (released − λ)²/4λ, for the mean relaxation energy λ, where the two are within twofold. A capture is inverted if it releases more than the final charge's relaxation energy. Light's energies are vertical ones, between the level and that band's edge. They're given where they lie in the gap and both charges keep the carrier on the defect, and don't show that it glows. A width is at half height, for a Gaussian. It takes one vibration along the line for all those in the cell, and so is narrower than they would give wherever soft and stiff ones both take part. A cross-section is for direct capture by many phonons alone, into one final structure, and is the coefficient over √(3kT/m), with the density-of-states mass. It leaves out capture through excited or hydrogen-like states, other vibrations, Auger capture and light, so a real one can be far larger. The carrier is taken to be in its band, though many oxides trap holes by themselves. A host's atom between the sites, with an empty site beside it, has sometimes just swung aside by about 1 Å, with its bonds whole. A small v is a vacancy.", "notes_with_values_in_HSE06_unless_they_name_another_method": ["Some of these results are doubtful; see the notes after them."], "band_gap_eV": {"HSE06": 5.77, "DD-r²SCAN": 6.95, "HISS": 6.62, "r²SCAN": 4.99}, "level_above_valence_band_eV": {"HSE06": 1.63, "DD-r²SCAN": 2.31, "HISS": 2.31, "r²SCAN": 1.04}, "distance_between_the_minima_u½Å": {"HSE06": 3.27, "DD-r²SCAN": 3.14, "HISS": 3.11, "r²SCAN": 3.16}, "longest_move_of_an_atom_Å": {"HSE06": 0.49, "DD-r²SCAN": 0.48, "HISS": 0.48, "r²SCAN": 0.47}, "part_of_each_relaxation_energy_from_ions_beyond_the_cell_eV": 0.21, "states": [{"charge": 1, "net_spin_μB": 1, "structure_in_HSE06": "One Si lies 0.63 Å from a 3-fold site of N, with 3 Si at 2.14 Å and 1 N at 2.76 Å. One O lies on a 3-fold site of N, with 3 Si at 1.73 to 1.84 Å. Those two atoms are 2.88 Å apart.", "relaxation_energy_eV": {"HSE06": 1.02, "DD-r²SCAN": 1.05, "HISS": 1.08, "r²SCAN": 0.95}, "phonon_energy_meV": {"HSE06": 26, "DD-r²SCAN": 27, "HISS": 28, "r²SCAN": 26}, "Huang_Rhys_factor": {"HSE06": 33.0, "DD-r²SCAN": 32.0, "HISS": 33.0, "r²SCAN": 30.0}}, {"charge": 0, "net_spin_μB": 0, "structure_in_HSE06": "One Si lies between the sites, with 4 Si at 2.15 to 2.76 Å, 1 N at 2.77 Å and 1 O at 2.78 Å. One O lies on a 3-fold site of N, with 3 Si at 1.70 to 1.92 Å. A 3-fold site of N is empty, 1.11 Å from the Si and 3.03 Å from the O. Those two atoms are 2.78 Å apart.", "relaxation_energy_eV": {"HSE06": 1.16, "DD-r²SCAN": 1.15, "HISS": 1.15, "r²SCAN": 1.11}, "phonon_energy_meV": {"HSE06": 30, "DD-r²SCAN": 30, "HISS": 31, "r²SCAN": 30}, "Huang_Rhys_factor": {"HSE06": 34.0, "DD-r²SCAN": 33.0, "HISS": 32.0, "r²SCAN": 32.0}}], "electron_capture": {"reaction": "O_N–Si_N(+1) + e⁻ → O_N–Si_N(0)", "centre": "attractive", "energy_released_eV": {"HSE06": 4.14, "DD-r²SCAN": 4.64, "HISS": 4.31, "r²SCAN": 3.95}, "barrier_rests_on_an_extended_curve_in": "HSE06, DD-r²SCAN, HISS and r²SCAN", "barrier_on_the_curves_eV": {"HSE06": "over 2.5", "DD-r²SCAN": "over 2.5", "HISS": "over 2.5", "r²SCAN": "over 2.5"}, "Marcus's_barrier_eV": {"HSE06": 2.13, "DD-r²SCAN": "over 2.5", "HISS": 2.29, "r²SCAN": 2.08}, "emitted_light_eV": {"HSE06": 2.98, "DD-r²SCAN": 3.49, "HISS": 3.16, "r²SCAN": 2.84}, "its_width_at_0_K_eV": {"HSE06": 0.53, "DD-r²SCAN": 0.53, "HISS": 0.54, "r²SCAN": 0.53}, "absorbed_light_that_frees_the_carrier_eV": {"HSE06": 5.15, "DD-r²SCAN": 5.69, "HISS": 5.39, "r²SCAN": 4.9}, "doubts_on_the_cross_section": "In HSE06 the capture releases over three times its relaxation energy, where one vibration gives far too little, and other routes usually take over. An attractive centre often captures much faster through its hydrogen-like states.", "direct_multiphonon_cross_section_at_300_K_cm²": {"HSE06": "under 1e-24", "DD-r²SCAN": "under 1e-24", "HISS": "under 1e-24", "r²SCAN": "under 1e-24"}, "in_HSE06": {"coupling_eV_per_u½Å": 0.046, "coupling_taken_at": "O_N–Si_N(0)", "Sommerfeld_factor_at_300_K": 14.0}}, "hole_capture": {"reaction": "O_N–Si_N(0) + h⁺ → O_N–Si_N(+1)", "centre": "neutral", "energy_released_eV": {"HSE06": 1.63, "DD-r²SCAN": 2.31, "HISS": 2.31, "r²SCAN": 1.04}, "barrier_rests_on_an_extended_curve_in": "HSE06, DD-r²SCAN, HISS and r²SCAN", "barrier_on_the_curves_eV": {"r²SCAN": 0.0}, "Marcus's_barrier_eV": {"HSE06": 0.07, "DD-r²SCAN": 0.33, "HISS": 0.32, "r²SCAN": 0.0}, "emitted_light_eV": {"HSE06": 0.61, "DD-r²SCAN": 1.26, "HISS": 1.23, "r²SCAN": 0.09}, "its_width_at_0_K_eV": {"DD-r²SCAN": 0.51, "HISS": 0.52}, "absorbed_light_that_frees_the_carrier_eV": {"HSE06": 2.79, "DD-r²SCAN": 3.46, "HISS": 3.47, "r²SCAN": 2.15}, "doubts_on_the_cross_section": "With the coupling at O_N–Si_N(0) instead, HSE06 gives 1.9e-17 cm².", "direct_multiphonon_cross_section_at_300_K_cm²": {"HSE06": 4.2e-16, "DD-r²SCAN": 8e-19, "HISS": 1.3e-18, "r²SCAN": 5e-15}, "its_range_among_the_hybrids_in_decades": 2.7, "in_HSE06": {"coupling_eV_per_u½Å": 0.015, "coupling_taken_at": "O_N–Si_N(+1)", "Sommerfeld_factor_at_300_K": 1.0, "coefficient_at_300_K_cm³_per_s": 4.8e-09, "cross_section_cm²": {"150 K": 3.8e-16, "450 K": 5.1e-16}, "its_activation_energy_near_300_K_eV": 0.01}}, "agreement_between_methods": {"the_level_lies": {"in the gap's lower half": "HSE06, DD-r²SCAN, HISS and r²SCAN"}, "the_lower_barrier_on_the_curves_is": {"the hole's": "HSE06, DD-r²SCAN, HISS and r²SCAN"}, "the_electron's_capture_is": {"inverted": "HSE06, DD-r²SCAN, HISS and r²SCAN"}, "the_hole's_capture_is": {"inverted": "HSE06, DD-r²SCAN, HISS and r²SCAN"}, "range_of_λ_among_the_hybrids_as_percent_of_its_mean": 2}, "atoms_in_HSE06": {"orbital_that_takes_the_carrier": "By Löwdin's projections at x = 0.4 and one k-point, which can make like atoms differ, it has 68% on Si1 (mostly p), and 1% on the half of the atoms that is furthest from the defect.", "bonds_and_near_distances_that_change_most_Å_from_+1_to_0": ["Si3–O1 1.836 → 1.923", "Si6–Si1 2.141 → 2.183", "Si2–O1 1.732 → 1.697", "Si6–N3 1.714 → 1.742", "Si4–N1 1.697 → 1.723", "Si3–Si1 2.139 → 2.164"], "columns": "atom | place at x = 0, in Å from the defect's middle | move to x = 1, in Å | moments at x = 0 and 1, in μB", "nearest_atoms": ["Si1 | -0.38 -1.14 0.79 | 0.49 0.07 -0.02 | 0.55 0.00", "O1 | 0.38 1.14 -0.79 | -0.02 0.07 -0.02 | 0.01 0.00", "Si2 | 1.23 1.55 -2.24 | -0.01 0.01 0.01 | 0.00 0.00", "Si3 | -1.06 0.01 -0.88 | 0.00 -0.09 0.12 | 0.07 0.00", "Si4 | 1.18 1.52 0.83 | -0.02 -0.04 -0.01 | 0.03 0.00", "Si5 | -0.83 -3.23 0.76 | 0.02 0.22 -0.01 | 0.04 0.00", "Si6 | -1.03 0.06 2.43 | 0.04 -0.06 -0.11 | 0.05 0.00", "N1 | 1.39 3.21 0.74 | 0.00 -0.02 0.00 | 0.00 0.00", "N2 | 0.35 1.14 2.29 | -0.04 0.08 0.02 | 0.03 0.00", "N3 | -2.43 1.03 2.27 | 0.02 -0.04 -0.02 | 0.01 0.00"]}, "curves_in_HSE06": {"columns": "x | Q in u½Å | the cell's energy in eV above its own minimum, of O_N–Si_N(+1) | of O_N–Si_N(0). Brackets mark a point that the curve leaves out, as one charge's electrons are changing their state there or before it, and a dash one that wasn't obtained.", "points": ["-1.54 | -5.03 | 2.618 | (5.739)", "-1.16 | -3.81 | 1.421 | 4.178", "-0.80 | -2.61 | 0.625 | 2.900", "-0.41 | -1.34 | 0.154 | 1.818", "0.00 | 0.00 | 0.000 | 0.954", "0.20 | 0.65 | 0.034 | 0.627", "0.40 | 1.31 | 0.133 | 0.363", "0.60 | 1.96 | 0.296 | 0.167", "0.80 | 2.62 | 0.523 | 0.043", "1.00 | 3.27 | 0.813 | 0.000", "1.36 | 4.46 | (1.250) | 0.156", "1.71 | 5.58 | – | 0.613", "2.05 | 6.72 | – | 1.400", "2.43 | 7.94 | – | 2.582"]}, "host_crystal": {"primitive_cell_Å": ["0.0000 0.0000 -2.9061", "3.8027 -6.5865 0.0000", "-7.6055 0.0000 0.0000"], "supercell_matrix": [[0, 2, 1], [0, 1, -1], [-4, -1, 0]], "nearest_image_Å": 13.2, "means_over_directions_in_r²SCAN": {"optical_permittivity": 4.02, "static_permittivity": 7.75, "mean_longitudinal_optical_phonon_meV": 130}, "masses_of_one_band_and_valley_in_HSE06": {"electron": {"density_of_states": 0.71, "harmonic_mean": 0.47}, "hole": {"density_of_states": 1.0, "harmonic_mean": 0.96}}}, "notes_on_the_results": {"notes_with_values_in_HSE06_unless_they_name_another_method": ["This O_N–Si_N(+1) lies 0.25 eV above the lowest that was found at that charge, which lies on site 1 of N's 2 kinds (3 Si at a mean 1.73 Å in the crystal) and site 2 of N's 2 kinds (3 Si at a mean 1.74 Å in the crystal). The level between the two charges' lowest states, which needs a change of site, is at 1.88 eV from the valence band's edge.", "O_N–Si_N(+1) is never the lowest charge (a negative U), by at least 0.65 eV: +2 and 0 are equal at 2.53 eV from the valence band's edge, though their lowest states and its own aren't all on one kind of site.", "In the search for starts this pair at +1 lay above its separated parts at every Fermi level, so there it isn't bound, and would last only while they can't move."]}, "run_times": ["HSE06 relaxation and search for lower electronic states in our DFT code, 4 runs (168 atoms): 18 to 25 s each on one H100.", "HSE06 in our DFT code: both charges' relaxations, the points of both curves, and the searches for lower electronic states (168 atoms): 169 s on one H100.", "HSE06 relaxation of the perfect supercell, and band edges in the primitive cell, in our DFT code (168 atoms): 12 s on one H200.", "HSE06 electron–phonon couplings with the band edges in our DFT code (168 atoms): 104 s on one H100.", "DD-r²SCAN in our DFT code: both charges' relaxations, the points of both curves, and the searches for lower electronic states (168 atoms): 188 s on one H100.", "DD-r²SCAN relaxation of the perfect supercell, and band edges in the primitive cell, in our DFT code (168 atoms): 16 s on one H200.", "HISS in our DFT code: both charges' relaxations, the points of both curves, and the searches for lower electronic states (168 atoms): 207 s on one H100.", "HISS relaxation of the perfect supercell, and band edges in the primitive cell, in our DFT code (168 atoms): 27 s on one H200.", "r²SCAN in our DFT code: both charges' relaxations, the points of both curves, and the searches for lower electronic states (168 atoms): 519 s on 32 vCPUs (AMD EPYC 9755).", "r²SCAN relaxation of the perfect supercell, and band edges in the primitive cell, in our DFT code (168 atoms): 9 s on 32 vCPUs (AMD EPYC)."]}